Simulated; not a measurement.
{"formula": "Sc3RhAu2", "space_group": "P4/mmm", "property": "optical response and colour of a metal", "method": {"name": "r²SCAN", "program": "dft", "known_error": "In our tests on 21 metals, its reflectance near 633 nm missed the measured one by 4 percentage points in the median, but by 19 to 28 in copper, TiN and AuAl₂, and in an earlier test by 38 in VN."}, "notes": ["The spectrum is that of independent particles, without local fields or spin–orbit coupling. The free electrons' damping isn't calculated, but taken as 0.1 eV. The transitions between bands are smeared by 0.1 eV, and their lifetimes, which would smooth peaks and dips, are left out.", "A reflectance is a flat surface's at normal incidence, and the colour is that of its mirror reflection in daylight. They and ε are means over polarisations. The film is free-standing and has that mean ε, and the sunlight is AM1.5G. The sphere is far smaller than the wavelength, and a value for a range is a mean over photon energy. The dip is the lowest clear local minimum from 390 to 750 nm, and its place is only rough.", "r²SCAN puts the filled d bands of Au too high, so any transitions from them begin too low, in a true metal by some tenths of an eV.", "The lowest plasmon is taken as the first energy at which ε₁ rises through zero with an ε₂ under 2, or under 5 if that zero is sharp. The strongest peak of energy loss can lie far higher. Over 8 eV ε₁ often grazes zero, so the plasmon can be many eV wide, and another zero could have counted. Its energy hasn't been tested against measurement."], "structure": {"cell": {"a": 3.294, "c": 10.19}, "sites": [["Sc", "1a", 0, 0, 0], ["Sc", "2g", 0, 0, 0.3454], ["Rh", "1d", 0.5, 0.5, 0.5], ["Au", "2h", 0.5, 0.5, 0.1745]], "relaxed_in": "r²SCAN", "starting_structure": "a calculated one from the Alexandria database"}, "values": {"unscreened_plasma_energy_of_free_electrons_eV": 5.42, "least_unscreened_plasma_energy_over_polarisations_eV": 4.48, "polarisation_of_plasmon_and_onset": "across c", "lowest_plasmon_eV": 12.09, "interband_onset_eV": null, "reflectance_percent": {"450 nm": 26, "550 nm": 34, "633 nm": 50, "650 nm": 54}, "permittivity_at_633_nm": {"ε1": -3.6, "ε2": 5.9}, "dip_in_reflectance": {"wavelength_nm": 470, "reflectance_percent": 26}, "interband_ε2": {"0.5 eV": 54, "0.75 eV": 35, "1 eV": 21, "1.25 eV": 9.9, "1.5 eV": 7.2, "2 eV": 5.4, "3 eV": 6.8, "5 eV": 9.0}, "plasmonic_quality_−ε1/ε2_at_633_nm": 0.61, "colour_CIELAB": {"L*": 67, "a*": 10, "b*": 13, "C*": 17}, "sunlight_absorbed_by_an_opaque_piece_percent": 40, "daylight_through_a_10_nm_film_percent": 56, "width_of_hyperbolic_range_eV": 0.0, "absorption_of_a_small_sphere_in_water_um2_per_um3": {"400 to 700 nm": 26, "700 to 1350 nm": 7.4}, "mean_interband_ε2_from_800_to_2500_nm": 23}, "ground_state": {"method": "r²SCAN", "program": "dft", "energy_above_hull_meV_per_atom": 20, "magnetic_order": "none"}, "notes_on_the_results": {"notes": ["The free electrons' plasma energy is 5.42 eV (5.8 across c and 4.5 along c). The plasmon is given for light polarised across c, where the crystal conducts best. That polarisation's ε₁ first rises through zero at 2.15 eV, but with an ε₂ of 5.8 that is too damped to count as a plasmon. The lowest zero that is sharp, or has little loss, is the plasmon at 12.09 eV.", "Up to 8 eV, the mean ε₂ of the transitions between bands has a local peak of 14 at 4.2 eV. For light polarised across c, the ε₂ of the transitions between bands is already over 1 at 0.3 eV, the lowest energy that is looked at, so no onset is given. A clear window, in which it stays under 1 just above the plasmon, is looked for only where the plasmon lies under 5 eV.", "At 633 nm, by axis, ε is −2.5 + 5.8i across c and −5.7 + 6.0i along c. Depending on the polarisation, it reflects 45% across c and 61% along c, a contrast of 16 points.", "Between 0.5 and 5 eV, a small sphere of it in water absorbs with its most prominent peak at 2.04 eV, where its cross-section for each volume is 35 μm² per μm³ and ε is −4.3 + 5.7i for the polarisation that absorbs most. By 5 eV that cross-section has risen further, to 51. The sphere's plasmon needs ε₁ near −3.5 and a small ε₂.", "From 4.36 eV to 5.21 eV, ε₁ is negative for one polarisation and positive for another, and that is the widest of several such stretches. But to count as hyperbolic it has to be larger in size than ε₂ in both, and no such range is 0.05 eV wide. Within that stretch it comes nearest at 4.97 eV, where ε is 0.75 + 9.4i across c and −0.63 + 8.1i along c."]}, "run_times": {"this_property": ["r²SCAN single point with independent-particle optics (6 atoms, 588 k-points, 147-point k-mesh for the optics, 101 bands, k·p interpolation between the k-points): 25 s on 4 vCPUs (Intel Xeon)."]}}